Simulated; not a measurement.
{"formula": "LaYS3", "space_group": "Pnma", "property": "electric field gradients and quadrupole couplings", "method": {"name": "r²SCAN+rVV10", "program": "dft", "known_error": "In our tests on 74 crystals, 83 quadrupole couplings of various elements lay typically 10% from the measured ones, and within 25% four times in five, though small ones can be far off."}, "notes": ["The gradients are for atoms at rest. Vzz is the tensor's principal value of largest size. A coupling is the size of eQVzz/h, for the isotope's tabulated quadrupole moment Q (Stone, IAEA, INDC(NDS)-0833, 2021). A site's number counts its element's sites in the structure's order.", "The remaining notes are on the crystal's structure and ground state.", "The gap in r²SCAN+rVV10 is typically 20 to 30% too narrow, by our tests."], "caution": "Some of these results are doubtful; see the notes after them.", "values": {"sites": {"La": {"Vzz_1e21_V_per_m2": -11.5, "asymmetry": 0.56, "Vzz_axis": "at 76° to its shortest bond (to S)", "isotope": "139La", "quadrupole_coupling_size_MHz": 57.4, "highest_NQR_line_MHz": 11.9}, "Y": {"Vzz_1e21_V_per_m2": -2.48, "asymmetry": 0.75}, "S1": {"Vzz_1e21_V_per_m2": 1.43, "asymmetry": 0.76, "isotope": "33S", "quadrupole_coupling_size_MHz": 2.4, "highest_NQR_line_MHz": 1.31}, "S2": {"Vzz_1e21_V_per_m2": 2.7, "asymmetry": 0.99, "isotope": "33S", "quadrupole_coupling_size_MHz": 4.52, "highest_NQR_line_MHz": 2.61}}}, "structure": {"cell": {"a": 7.423, "b": 9.981, "c": 6.764}, "sites": [["La", "4c", 0.0918, 0.25, 0.4653], ["Y", "4a", 0, 0, 0], ["S", "4c", 0.4458, 0.25, 0.6426], ["S", "8d", 0.1869, 0.5704, 0.6777]], "relaxed_in": "r²SCAN+rVV10", "starting_structure": "a guess, made by putting other elements into another crystal's structure, and relaxing or resizing it with learned potentials"}, "ground_state": {"method": "r²SCAN+rVV10", "program": "dft", "energy_above_hull_meV_per_atom": 26, "magnetic_order": "none"}, "notes_on_the_results": {"notes": ["Where the asymmetry is near 1, Vzz's sign and axis say little.", "The remaining notes are on the crystal's structure and ground state.", "The crystal lies 26 meV per atom above another structure of this formula, one from the Materials Project in space group P2_1/m."]}, "run_times": {"this_property": ["r²SCAN+rVV10 single point with electric field gradients (20 atoms, 90 k-points): 15 s on 16 vCPUs (AMD EPYC)."]}}